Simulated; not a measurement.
{"formula": "YIr4Ge6", "space_group": "I-42m", "property": "Mössbauer parameters", "of": {"nucleus": "193Ir"}, "method": {"name": "r²SCAN", "program": "dft", "known_error": "These runs use's own PAW data, which differ from the ground state's."}, "notes": ["Spin–orbit coupling is left out, which can move the gradients at and beside Ir. In our tests it moved some heavy elements' by next to nothing, and Bi's in Bi₂Se₃ by over half.", "Where the asymmetry is near 1, the signs and Vzz's axis say little."], "structure": {"cell": {"a": 6.606, "c": 8.952}, "sites": [["Y", "2a", 0, 0, 0], ["Ir", "8i", 0.1868, 0.1868, 0.4152], ["Ge", "4c", 0, 0.5, 0], ["Ge", "8i", 0.1648, 0.1648, 0.6968]], "relaxed_in": "r²SCAN", "starting_structure": "a calculated one from the Alexandria database"}, "values": {"sites": {"Ir": {"isomer_shift_mm_per_s": -0.22, "quadrupole_splitting_mm_per_s": 1.51, "Vzz_1e21_V_per_m2": 8.46, "asymmetry": 1.0}}}, "ground_state": {"method": "r²SCAN", "program": "dft", "energy_above_hull_meV_per_atom": 16, "magnetic_order": "none"}, "notes_on_the_results": {"notes": ["The parameters are for atoms at rest. Velocities are for the γ ray of 73 keV. The splitting has the sign of eQVzz, for the ground level's tabulated quadrupole moment Q of +751 mb (Stone, IAEA, INDC(NDS)-0833, 2021).", "At Ir the asymmetry is so near 1 that the quadrupole splitting and Vzz have no sign.", "By Löwdin's projections in the DFT code, Ir's d orbitals hold 8.07 electrons, and dxy + dx²−y² − (dxz + dyz)/2 − dz² is −0.15, with z along the axis of Vzz. These counts move charge from anions to cations, so they compare only between sites with like neighbours, and to about 0.03 electron. A positive imbalance makes Vzz more positive, but uneven p orbitals, which aren't counted, often outweigh it.", "The isomer shift is against Ir metal, from the density at the nucleus by a straight line that is fitted to the measured shifts of 7 sites. So few sites make the known error itself unsure, and five of them are complex ions, which we calculated in salts of our own choice."]}, "run_times": {"this_property": ["r²SCAN single point with electric field gradients (11 atoms, 10×10×10 k-mesh): 2.0 min on 4 vCPUs (Intel Xeon).", "r²SCAN single point with electric field gradients on a coarser k-mesh as a check (11 atoms, 8×8×8 k-mesh): 50 s on 4 vCPUs (Intel Xeon).", "r²SCAN single point (11 atoms, 8×8×8 k-mesh): 40 s on 4 vCPUs (AMD EPYC).", "Together these used 14 vCPU-minutes."]}}